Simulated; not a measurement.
{"formula": "GeS2", "space_group": "I-42d", "property": "point defect", "of": {"defect": "S on Ge's site"}, "method": {"name": "DD-RSH-CAM supercell at one k-point, with the atoms held where r²SCAN left them after a search in PBEsol, and corrected for its size", "program": "VASP 6.6.1, with our DFT code for the band gap and the permittivities, and pydefect 0.10.1 for the correction", "known_error": "This sort of defect wasn't checked systematically, but donors' levels deeper than 0.1 eV were 0.4 eV from measured ones on average, and anion vacancies' 0.2 eV."}, "notes": ["Charges from +2 to −2 were calculated, in a supercell of 48 atoms whose images lie 11.4 Å apart. There, at one mean-value k-point, away from Γ, VASP relaxed 13 defect structures with PBEsol, and then, with r²SCAN, the best at each charge that the defect held. A relaxation stops, often at its first step in the second functional, once it is predicted to gain under 4 meV more in the first or 8 meV in the second, and that gain is counted. One that runs out of steps may have up to 50 meV left. The size correction (after Kumagai and Oba) uses a static permittivity of 7.5 to 9.0 by axis.", "Only the nearest neighbours are listed, so longer bonds may be left out.", "The remaining notes are on the crystal's structure and ground state.", "The measured crystal that matches it was made under high pressure, and may be only metastable at normal pressure.", "A real form can lie above another if it is made at high pressure or temperature. DFT can also misrank two forms, as r²SCAN puts rutile above anatase, and hcp Co above bcc.", "The gap in r²SCAN is typically 20 to 30% too narrow, by our tests."], "caution": "Some of these results are doubtful; see the notes after them.", "values": {"host_band_gap_eV": 4.43, "stable_charges": [2, 1, 0, -1, -2], "transition_levels": [{"charges": "+2/+1", "above_valence_band_eV": 0.99, "below_conduction_band_eV": 3.43}, {"charges": "+1/0", "above_valence_band_eV": 1.66, "below_conduction_band_eV": 2.77}, {"charges": "0/-1", "above_valence_band_eV": 2.56, "below_conduction_band_eV": 1.87}, {"charges": "-1/-2", "above_valence_band_eV": 2.65, "below_conduction_band_eV": 1.78}]}, "structure": {"cell": {"a": 5.676, "c": 9.018}, "sites": [["Ge", "4a", 0, 0, 0], ["S", "8d", 0.2283, 0.25, 0.125]], "relaxed_in": "r²SCAN", "starting_structure": "a measured one from the Crystallography Open Database"}, "ground_state": {"method": "r²SCAN", "program": "our DFT code", "energy_above_hull_meV_per_atom": 7, "magnetic_order": "none"}, "notes_on_the_results": {"notes": ["VASP then ran DD-RSH-CAM on five of the defect's structures and on the perfect cell, with the atoms held. Those are the states that were stable in r²SCAN or might become so, and the hybrid hasn't tested any other charge. The valence-band top is the perfect cell's highest level, moved by r²SCAN's step from its k-point to the true top, and the gap of 4.4 eV is DD-RSH-CAM's by our DFT code. DD-RSH-CAM's share of exact exchange falls from 100% at short range to 19% at long range, which is the inverse of the crystal's electronic permittivity, and is half way between at 0.4 Å.", "As the Fermi level rises through the gap, the defect's charge goes from +2 to +1, then 0, then −1, then −2. (+2/+1) lies 0.99 eV above the valence-band top and 3.43 eV below the conduction-band bottom. (+1/0) lies 1.66 eV above the valence-band top and 2.77 eV below the conduction-band bottom. (0/−1) lies 2.56 eV above the valence-band top and 1.87 eV below the conduction-band bottom. (−1/−2) lies 2.65 eV above the valence-band top and 1.78 eV below the conduction-band bottom.", "Counting from the valence-band top, the study from r²SCAN's energies, in HSE06's gap of 3.7 eV, has (+2/+1) at 0.53 eV; (+1/0) at 1.08 eV; (0/−1) at 2.16 eV; (−1/−2) at 2.45 eV. That puts (+2/+1) 3.17 eV, (+1/0) 2.62 eV, (0/−1) 1.54 eV and (−1/−2) 1.25 eV below HSE06's conduction-band bottom.", "At a charge of +2, it has 4 S at 2.04 Å, where Ge had 4 S at 2.23 Å. At a charge of +1, with one unpaired electron and 66% of the atoms' spin on one S, it has 3 S at 2.06 to 2.10 Å, where Ge had 4 S at 2.23 Å (of which 1 S is now 2.59 Å away). At a charge of 0, it has 4 S at 2.09 to 2.54 Å, where Ge had 4 S at 2.23 Å, and lies 0.4 Å off the site. At a charge of −1, with one unpaired electron and 87% of the atoms' spin on two S, it has 2 S at 2.09 to 2.23 Å, where Ge had 4 S at 2.23 Å (of which 2 S are now 2.56 to 2.75 Å away), and lies 0.6 Å off the site. At a charge of −2, it has 2 S at 2.03 to 2.10 Å, where Ge had 4 S at 2.23 Å (of which 2 S are now 2.88 to 3.46 Å away), and lies 1.3 Å off the site.", "At a charge of +1, DD-RSH-CAM leaves a force of 0.8 eV/Å, net of any in the perfect cell, on an atom, so that state might gain up to some tenths of an eV by relaxing.", "The charge −1 is stable by only 0.04 eV, which is within this method's error, so it may not be stable at all.", "The remaining notes are on the crystal's structure and ground state.", "Its volume ends 6% larger than in the measured structure from which it began, which is beyond the usual error.", "The crystal lies 7 meV per atom above another structure of this formula, a measured one (COD 2106673) in space group P2_1/c, whose strongest bonds, judged by their lengths, form layers."]}, "run_times": {"this_property": ["Our DFT code, r²SCAN DFPT permittivity and Born charges with their ground state (6 atoms, 75 k-points, further k-points of its own for the field's response): 9 s on 4 vCPUs (AMD EPYC).", "Our DFT code, RPA@r²SCAN dielectric matrix at one q-point with its ground state (6 atoms, 4 k-points, 1,304 empty bands, 150 eV screening cutoff): 12 s on 16 vCPUs (AMD EPYC).", "Our DFT code, DD-RSH-CAM single point (6 atoms, 75 k-points): 20 s on 16 vCPUs (AMD EPYC).", "Our DFT code, DD-RSH-CAM's screened stand-in single point with band energies (6 atoms, 75 k-points, bands at 7 k-points): 49 s on 16 vCPUs (AMD EPYC).", "Our DFT code, r²SCAN single point (6 atoms, 75 k-points): 5 s on 4 vCPUs (AMD EPYC).", "Our DFT code, HSE06 single point with band energies (6 atoms, 75 k-points, bands at 7 k-points): 40 s on 16 vCPUs (AMD EPYC).", "Our DFT code, r²SCAN single point with band energies (6 atoms, 5×5×5 k-mesh, bands at 4 k-points): 6 s on 4 vCPUs (AMD EPYC).", "Our DFT code, r²SCAN DFPT Γ-point phonons, permittivity and Born charges with their ground state (6 atoms, 75 k-points, further k-points of its own for the field's response): 14 s on 16 vCPUs (AMD EPYC).", "pydefect, finite-size charge corrections, 18 runs: 1 to 3 s each on 4 vCPUs (AMD EPYC), summing to 35 s.", "Its runs, timed or not, include those on the perfect crystal, and the semilocal search for the defect's structures."]}}